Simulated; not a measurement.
{"formula": "CaRuPdSi2", "space_group": "I-4m2", "property": "relaxed structure and formation energy", "method": {"name": "r²SCAN", "program": "dft", "known_error": "On alloys and other crystals with few anions or none in our tests, it missed measured formation enthalpies by 0.05 eV per atom and volumes by 1.5% on average. Its competing phases and elements may have used one too. Put on one zero, their energies agreed within 0.13 meV per atom in nine of ten, but about one magnetic run in fifty ended in another state."}, "notes": ["A learned potential took the relaxation's first steps, and DFT finished it. No distortion of lower symmetry was looked for, except any that an order of spins or orbitals brings, so the crystal may be unstable against one.", "The hull is built from a list of measured and predicted phases of these elements, in the same method. Most of those were relaxed by a learned potential and then loosely by DFT, which in a few left the potential's cell as it was.", "In our tests the cohesive energies of 22 transition metals missed by 0.4 eV per atom on average, and a compound carries its elements' errors in proportion.", "The states at the Fermi level are averaged over about 0.1 eV.", "Our list of phases has no other structure of this formula, so none was compared."], "structure": {"cell": {"a": 4.091, "c": 10.09}, "sites": [["Ca", "2a", 0, 0, 0], ["Ru", "2c", 0, 0.5, 0.25], ["Pd", "2d", 0, 0.5, 0.75], ["Si", "4e", 0, 0, 0.3751]], "relaxed_in": "r²SCAN", "before_relaxation": {"source": "a calculated one from the Open Quantum Materials Database", "space_group": "I-4m2", "cell": {"a": 4.111, "c": 10.11}, "sites": [["Ca", "2a", 0, 0, 0], ["Ru", "2c", 0, 0.5, 0.25], ["Pd", "2d", 0, 0.5, 0.75], ["Si", "4e", 0, 0, 0.3765]]}}, "values": {"formation_energy_eV_per_atom": -0.815, "energy_above_hull_meV_per_atom": 0, "cohesive_energy_eV_per_atom": 5.18, "band_gap_eV": 0.0, "states_at_fermi_level_per_eV_per_atom": 0.3, "unenhanced_sommerfeld_coefficient_mJ_per_K2_per_mol_of_atoms": 0.72, "density_g_per_cm3": 5.97, "volume_Å3_per_atom": 16.88, "magnetic_order": "none", "dimensions_of_bonding": 3, "is_polar": false, "nearest_neighbours_Å": {"Pd–Si": 2.4, "Ru–Si": 2.4, "Ca–Si": 3.16}, "neighbours": {"Ca": "8 Si at 3.16 Å, 4 Ru at 3.25 Å and 4 Pd at 3.25 Å [2 more Si at 3.78 Å]", "Ru": "4 Si at 2.40 Å, 4 Pd at 2.89 Å and 4 Ca at 3.25 Å", "Pd": "4 Si at 2.40 Å, 4 Ru at 2.89 Å and 4 Ca at 3.25 Å", "Si": "2 Ru at 2.40 Å, 2 Pd at 2.40 Å, 1 Si at 2.52 Å and 4 Ca at 3.16 Å [1 more Ca at 3.78 Å]"}, "lowest_mixture_of_other_formulas": [{"formula": "CaPd2Si2", "space_group": "I4/mmm", "share_of_atoms": 0.5, "formation_energy_eV_per_atom": -0.815, "structure_is_from": "the Materials Project"}, {"formula": "CaRu2Si2", "space_group": "I4/mmm", "share_of_atoms": 0.5, "formation_energy_eV_per_atom": -0.786, "structure_is_by_analogy": true}], "energy_above_that_mixture_meV_per_atom": -14}, "notes_on_the_results": {"notes": ["The formation energy is relative to fcc Ca, hcp Ru, fcc Pd (ferromagnetic in r²SCAN, unlike the real metal; the moments lower it by about 10 meV per atom) and diamond Si.", "The relaxed crystal is itself among the listed phases, one from OQMD.", "No lower state came from starting with parallel or opposed spins."]}, "run_times": {"relaxation_and_ground_state": ["The learned potential PET-MAD, first guess at the structure, which DFT may not use (5 atoms): 11 s on 4 vCPUs (Intel Xeon).", "r²SCAN single point, 10 runs: from 8 s (5 atoms, 400 k-points, light settings) to 27 s (10 atoms, 200 k-points, spin-polarised, light settings) on 4 vCPUs (AMD EPYC), summing to 2.2 min.", "r²SCAN single point (10 atoms, 288 k-points, spin-polarised, light settings): 15 s on 16 vCPUs (AMD EPYC).", "r²SCAN relaxation (5 atoms, 512 k-points, 6 steps): 21 s on 4 vCPUs (AMD EPYC).", "r²SCAN single point with band energies (5 atoms, 512 k-points, bands at 284 k-points): 21 s on 4 vCPUs (AMD EPYC).", "Together these used 16 vCPU-minutes."]}}